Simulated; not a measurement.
{"step": "Ru(PF3)* → Ru* + PF3*", "covered_by": "P*, 6 in the cell, or 5.9 a nm²", "face": "Ru(0001)", "about": "Part of a network of reactions for the thermal atomic layer deposition of Ru on itself. The slab was cut from the crystal at rev-vdW-DF2's lattice (a = 2.711, c = 4.276 Å), and is 6.4 Å thick, with its lowest 50% of atoms held. In rev-vdW-DF2's tests of this slab with Cl, CO and an adatom, a finer k-mesh than the energies' moved an energy of adsorption by up to 0.01 eV (0.5%), a wider cell (where the site was the same) by 0.01 eV (0.6%), and more held layers by 0.07 eV (3.3%), where the percentages are of those energies' mean size.", "method": "Plane-wave PAW DFT in our DFT code. rev-vdW-DF2 made the structures and vibrations, from starts that learned potentials proposed, and r²SCAN+rVV10, optB88-vdW and RPBE are single points on those structures. optB88-vdW is close kin to rev-vdW-DF2, so their agreement shows little. RPBE has no dispersion, so it binds large fragments too weakly, to the slab and to each other. A star marks what is adsorbed. Energies are electronic, with no zero-point energy unless they say so. PET-MAD ran with D3 dispersion. The slab is Ru64, with its lowest 32 atoms held, in a cell of 1.02 nm² by 25 Å, with a dipole correction. Its k-mesh is 2×2 shifted for structures and 3×3 shifted for energies, which are extrapolated from a Gaussian smearing of 0.2 eV. Each energy had a search for lower electronic states. rev-vdW-DF2's also tested for a magnet, and the other methods have spin only where it found one. In a bond or a structure the slab's atoms are marked (s) and the layer's (l), and z is from the slab's highest atom under the layer alone. Atoms count as bonded within 1.22 times the sum of their covalent radii plus 0.1 Å, and hollows of different stacking aren't told apart. Wavenumbers are with the slab held still, so by the reduced mass the stretch of a bond to one of its atoms is too low, by up to about half where that atom is much the lighter. The layer is held still too, so the stretch of a heavy atom's bond to one of its light atoms can be several times too low. The layer serves as the surface. Its atoms stay near their places in the lowest arrangement found in which all touch the slab, and none of the slab's moves by over about 1.8 Å. Each energy is taken against that layer alone. Whatever the equation names is added to the whole layer. Whether such a layer would form, or last at a process's temperature, isn't tested here. Each reactant and product is at its lowest found, in a cell of its own with the whole layer.", "the_layer_alone_in_rev-vdW-DF2": {"copies_by_their_bonds": {"P to 3 Ru": 6}}, "search": "The learned potential PET-MAD began 18 scans and 40 guesses with the bonds half made, and refined the lowest. DFT tried 2 of its lowest paths, and a lower one may exist. Moves between sites are taken to be faster than the step.", "known_errors": ["Against 15 barriers of small molecules on Ru, Rh, Ir and NiAl, derived from measurements (three are those of functionals that match molecular beams, one of them RPBE), the mean absolute error was 0.41 eV (46% of the mean size) in rev-vdW-DF2, 0.50 (55%) in r²SCAN+rVV10, 0.35 (39%) in optB88-vdW and 0.16 (18%) in RPBE. On average rev-vdW-DF2 put the 7 from the gas 0.56 eV (77%) too low, the 5 splittings on the surface 0.29 eV (31%) too low and the 3 recombinations 0.28 eV (22%) too high. In rev-vdW-DF2, 29 differences between them of over 0.2 eV (0.87 on average) were 58% off, and 86% had the right sign. So rev-vdW-DF2 missed our pass mark (0.2 eV and 25%, with differences under 50% off and 85% right in sign). RPBE met it. Trends between faces are barely tested. No measured case had a halogen, a precursor or a large ligand, or was on Mo or a silicide.", "In all 26 whole reactions that were checked against tabulated enthalpies (of metal halides, carbonyls and RuO₄), all four methods put the way from the gaseous precursor to the film too far uphill, by a mean 1.6 to 1.9 eV a molecule (47% to 57% of the mean size). Their spread doesn't show this error, and how it's shared among the steps is unknown.", "That check is of clean faces. Among spectators only two values were checked, water's binding among O on Ru and CO's barrier to burning among O on Rh (with 0.44 of a layer, against the measured 0.5), and the mean absolute error was 0.18 eV (20% of the mean size) in rev-vdW-DF2, 0.33 (37%) in r²SCAN+rVV10, 0.18 (21%) in optB88-vdW and 0.27 (30%) in RPBE. These are too few for a pass.", "A lower arrangement may exist. A fragment that is no step's reactant has seldom had such a start.", "Of 161 random states and tops on covered faces, a search twice as long from another seed found one lower by over 0.1 eV for 29 (18%), by 1.12 eV at most, and only a higher one for 25. It found one for 1 of the 2 that had none.", "In 14 random cases with no spin in the narrower cells, VASP's r²SCAN+rVV10 gave the saddles' heights over their two ends within 0.008 eV of this program's on average (1.0% of their mean size), and 0.04 eV at worst."], "outcome": "The top is a saddle that was converged on DFT's forces, with a negative curvature along its mode. DFT relaxations from its two sides gave the structures before and after it. Those could stop at 0.05 eV/Å, so either may be a shelf and no true minimum.", "top_above_the_reactants_eV": {"covered": {"rev-vdW-DF2": 1.43, "r²SCAN+rVV10": 1.68, "optB88-vdW": 1.35, "RPBE": 1.38, "range": "0.33 eV, 23% of their mean size (0.33 eV without RPBE)"}, "clean": {"rev-vdW-DF2": 0.44, "r²SCAN+rVV10": 0.52, "optB88-vdW": 0.46, "RPBE": 0.47}}, "top_above_the_products_eV": {"covered": {"rev-vdW-DF2": 1.2, "r²SCAN+rVV10": 1.52, "optB88-vdW": 1.1, "RPBE": 0.64, "range": "0.88 eV, 79% of their mean size (0.42 eV without RPBE)"}, "clean": {"rev-vdW-DF2": 0.48, "r²SCAN+rVV10": 0.52, "optB88-vdW": 0.5, "RPBE": 0.6}}, "reaction_energy_eV": {"covered": {"rev-vdW-DF2": 0.23, "r²SCAN+rVV10": 0.16, "optB88-vdW": 0.25, "RPBE": 0.75, "range": "0.59 eV, 170% of their mean size (0.09 eV without RPBE)", "signs": "agree"}, "clean": {"rev-vdW-DF2": -0.04, "r²SCAN+rVV10": 0.0, "optB88-vdW": -0.04, "RPBE": -0.13}}, "rise_of_the_top_from_the_clean_face_eV": {"rev-vdW-DF2": 0.16, "r²SCAN+rVV10": 0.35, "optB88-vdW": 0.13, "RPBE": -0.26, "range": "0.61 eV, 271% of their mean size (0.22 eV without RPBE)", "signs": "differ, but only by RPBE's"}, "rates": {"about": "By transition-state theory, at kT/h over the highest in free energy of the top and the two sides, with no tunnelling, diffusion or count of equivalent paths. Where two fragments meet, a constant is per site, and is to be multiplied by both coverages. The adsorbate's atoms vibrate harmonically on a rigid slab, with imaginary modes and those under 50 cm⁻¹ raised to that, which understates the entropy of what is loosely bound. They leave out the layer's own vibrations and the entropy of its arrangements.", "°C": [200, 300, 400], "forward": {"rev-vdW-DF2_zero_point_change_to_the_top_eV": -0.04, "rev-vdW-DF2_prefactor_over_the_top_at_300_°C_per_s": "4.2e+13", "log10_rate_constant_per_s": {"rev-vdW-DF2": [-1.2, 1.4, 3.3], "r²SCAN+rVV10": [-3.9, -0.8, 1.4], "optB88-vdW": [-0.4, 2.1, 3.9], "RPBE": [-0.7, 1.8, 3.6], "range": [3.5, 2.9, 2.5], "range_without_RPBE": [3.5, 2.9, 2.5]}}, "backward": {"rev-vdW-DF2_zero_point_change_to_the_top_eV": -0.04, "rev-vdW-DF2_prefactor_over_the_top_at_300_°C_per_s": "1.5e+14", "log10_rate_constant_per_s": {"rev-vdW-DF2": [1.7, 4.0, 5.5], "r²SCAN+rVV10": [-1.6, 1.2, 3.2], "optB88-vdW": [2.9, 4.9, 6.3], "RPBE": [7.8, 9.0, 9.8], "range": [9.4, 7.8, 6.6], "range_without_RPBE": [4.5, 3.7, 3.1]}}}, "in_rev-vdW-DF2": {"apart": {"Ru(PF3)*": "Ru to 3 P and 3 Ru", "Ru*": "Ru to 3 P and 3 Ru", "PF3*": "P to 1 Ru"}, "along_the_path": {"before": {"eV_against_the_top_on_the_structures_mesh": -1.42, "parting_Ru1–P3_Å": 2.23, "bonded": "Ru to 3 P and 3 Ru"}, "top": {"eV_against_the_top_on_the_structures_mesh": 0.0, "parting_Ru1–P3_Å": 3.57, "bonded": "Ru to 3 P and 3 Ru"}, "after": {"eV_against_the_top_on_the_structures_mesh": -0.02, "parting_Ru1–P3_Å": 4.06, "bonded": "Ru to 3 P and 3 Ru"}}, "at_the_top": {"bonds_to_the_slab_Å": {"Ru1–P(l)": [2.35, 2.37, 2.38], "Ru1–Ru(s)": [2.66, 2.66, 2.69]}, "own_bonds_Å": {"F2–P3": 1.59, "P3–F4": 1.59, "P3–F5": 1.59}, "bader_charge_e": 0.12, "bader_charges_e": {"Ru1": 0.14, "F2": -0.79, "P3": 2.35, "F4": -0.8, "F5": -0.79}, "work_function_eV": {"the_layer_alone": 5.46, "with_it": 5.43}, "wavenumbers_cm-1": "35i 20 28 33 35 56 149 165 181 317 322 447 791 799 811", "structure_Å": "Ru1 0.00 0.00 2.01; F2 -0.22 -2.41 5.29; P3 -1.39 -2.46 4.21; F4 -1.21 -3.98 3.78; F5 -2.60 -2.64 5.21; Ru(s) -1.35 -0.82 -0.17; Ru(s) -0.12 1.52 -0.16; Ru(s) 1.32 -0.73 -0.18; P(l) 1.23 2.01 1.63; P(l) 1.03 -2.11 1.63; P(l) -2.31 0.25 1.66"}}, "notes": ["On the clean face, the Ru–F distance is already 2.56 Å in the minimum before the saddle, which is past what counts as a bond. "], "doubts": ["Some of these results are doubtful; see the notes after them."], "notes_on_the_results": {"doubts": ["Ru(PF3)* moves distant atoms of the slab or the layer by up to 1.05 Å, so its energy may include a change of the face itself.", "Ru(PF3)* on the clean face has a ligand that touches its Ru only by another atom than the usual P, which is 3.43 Å away.", "Ru(PF3)* on the clean face is 0.45 eV higher in rev-vdW-DF2 in the lowest pose found with no bond past the usual limit.", "Ru* moves an atom of the slab or the layer by 0.88 Å, so it doesn't simply lie on the face as that was cut.", "PF3* moves an atom of the slab or the layer by 1.1 Å, so it doesn't simply lie on the face as that was cut.", "In rev-vdW-DF2 1 of 4 starts of PF3* didn't stay as they were. The lowest of those moved an atom of the surface by 1.6 Å, 0.02 eV above the given state.", "The top moves distant atoms of the slab or the layer by up to 1.05 Å, so its energy may include a change of the face itself.", "In rev-vdW-DF2 the minimum just after the top is shallow, and lies about 1.18 eV above the products' own states. The way on from there wasn't followed, so the barrier may be too low."]}, "run_times": ["a search for a fragment's layers with the learned potential PET-MAD (82 atoms): 974 s on 16 vCPUs (AMD EPYC).", "anneals by molecular dynamics, and relaxations with a learned potential, and not DFT (70 atoms): 87 s on one shared H100.", "relaxations with a learned potential, and not DFT (70 atoms): 1 s on one shared H100.", "rev-vdW-DF2 relaxation of a slab in our DFT code, 5 runs (70 atoms): 26 to 48 s each on 16 vCPUs (AMD EPYC).", "rev-vdW-DF2 single point on a slab in our DFT code, with a search for lower electronic states, 4 runs (70 to 75 atoms): 24 to 332 s each on 16 vCPUs (AMD EPYC).", "a search for a fragment's poses with the learned potential PET-MAD (75 atoms): 695 s on 16 vCPUs (Intel Xeon).", "a search for a step's saddles with the learned potential PET-MAD (75 atoms): 2,482 s on 16 vCPUs (Intel Xeon).", "rev-vdW-DF2 search for a saddle and its ends in our DFT code, with the learned potential PET-MAD choosing the steps (75 atoms): 1,185 s on 16 vCPUs (Intel Xeon).", "r²SCAN+rVV10 single point on a slab in our DFT code, with a search for lower electronic states, 2 runs (70 to 75 atoms): 138 to 218 s each on 16 vCPUs (AMD EPYC, Intel Xeon).", "optB88-vdW single point on a slab in our DFT code, with a search for lower electronic states, 2 runs (70 to 75 atoms): 49 to 161 s each on 16 vCPUs (AMD EPYC, Intel Xeon).", "RPBE single point on a slab in our DFT code, with a search for lower electronic states, 2 runs (70 to 75 atoms): 39 to 71 s each on 16 vCPUs (AMD EPYC, Intel Xeon).", "rev-vdW-DF2 force constants of an adsorbate by finite differences in our DFT code (75 atoms): 1,515 s on 16 vCPUs (Intel Xeon)."]}